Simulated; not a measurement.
{"film": "amorphous In–Ga–Zn oxide (In:Ga:Zn = 2:3:1)", "defect": "one added H", "method": "Plane-wave PAW DFT in VASP 6.6.1, with the potentials In_d, Ga_d_GW, Zn, O and H, at 450 eV, in a periodic amorphous cell of about 72 metal atoms, made self-consistent at the one k-point (¼, ¼, ¼). Each run begins with a rough one in PBEsol, which in a charged cell gives a BRMIX warning, as it starts from neutral atoms. Every run is a single point at a structure that r²SCAN relaxed in our DFT code, in a cell that a learned potential had quenched. A defect's structure is a minimum from a search about one site. It needn't be the lowest there, nor its charge the stable one. The cell has one defect for about 100 O, and a uniform background cancels any charge. Its O are matched to the perfect film's by the least movement, which also names any vacant site, and a distance from the defect is from the nearest of that site and its H. r²SCAN and LAK are meta-GGAs, and HSE06 is a screened hybrid. A quadrupole coupling, as NMR sees it, is C_Q = eQV_zz/h, where V_zz is the largest principal value in size of the electric field gradient at the nucleus, with the atoms at rest and no spin. η is that tensor's asymmetry, from 0 to 1, and near 1 the sign of C_Q means little. Q is 2.85783 for ²H, −25.58 for ¹⁷O, 772 for ¹¹⁵In, 107 for ⁷¹Ga and 122 for ⁶⁷Zn, in mb (Pyykkö, Mol. Phys. 116, 1328, 2018), the last good to 8%. The cores are frozen, so their polarisation is left out. The atoms described are any H, any hydroxyl's O, the nearest metal to any H on metal and, where electrons are trapped, the nearby metal or pair of metals whose spheres gain most s electrons in r²SCAN. Beside an H, those must also match the metals that hold the electrons in our DFT code. If that leaves no O or no metal, the most changed one is added, which is that within 4 Å whose 1s level the defect moves most, up or down. In, Ga and Zn count as bonded to O within 2.65, 2.35 and 2.5 Å, and to H within 2.45, 2.2 and 2.25, and H to O within 1.3.", "film's_making": "The film is modelled by 8 cubic, periodic and stoichiometric cells of 174 atoms, with no surface and no hydrogen of their own. A learned potential cooled each from a melt, at 10 K/ps from 1,900 to 700 K, at no pressure. r²SCAN relaxed the cells to zero pressure, though a cube keeps a shear stress of about 1 GPa, and aged them: it put a vacancy (neutral, and +2) or a proton at each O, or a hydride beside each metal atom, relaxed, undid that and relaxed again, and kept any form that was over 0.04 eV lower with no O–O or metal–metal bond. A wider search can still find lower ones. A sputtered or ALD film isn't made so, and its structure may differ.", "known_errors": "Against PySCF's r²SCAN with all electrons in 11 small molecules, the gradients at In, Ga and Zn were on average 10 to 12% too small with the usual potentials, and 2 to 4% with semicore ones, which free the next s and p shells. With either they were about 4% too small at O, and 3% too large at H. In four cells of amorphous InGaZnO₄, semicore potentials raised In's by 10%, Ga's by 9% and Zn's by 4%. No value here is corrected for that. In five defects' cells with the usual potentials, a cutoff of 600 eV or four k-points moved an element's in r²SCAN by under 1% on average. No larger cell was tried, and no second code has repeated a film.", "lab_check": "Against seven measured couplings of Zn, Ga and O in crystalline oxides and hydroxides, r²SCAN's median miss was 20%, which misses our bar of 15%, LAK's 20% and HSE06's 18%. r²SCAN's were 20 to 26% too small at three Ga, 43% at the one Zn, and up to 17% too large at three O. With semicore potentials, which we tried afterwards, its median miss was 18%. We found none at In or H, or in a film.", "series": "Quadrupole couplings: added H atoms in amorphous In–Ga–Zn oxide (In:Ga:Zn = 2:3:1)", "cell": {"name": "cell 4, site 163", "atoms_with_no_defect": "In24 Ga36 Zn12 O102", "side_Å": 13.04, "film's_density_g/cm³": 5.81}, "charge": "−1", "hydrogen_is": "H on metal", "atoms_within_4_Å_of_the_defect_or_described_below,_by_their_numbers_in_this_cell,_xyz_in_Å": "H 174: 0.00 0.00 0.00; In 0: 0.85 0.52 1.50; Zn 68: 0.68 0.80 -1.53; Ga 28: -2.23 -0.38 0.60; O 128: 0.93 2.33 -0.36; In 19: 0.13 -2.37 -0.97; O 105: 1.72 -1.04 -1.60; O 163: -1.32 -0.22 2.20; O 173: -1.82 -1.77 -0.49; O 162: 1.39 -2.25 0.75; O 111: -0.79 0.42 -2.73; O 79: -2.74 1.22 -0.08; O 90: 2.90 0.60 0.82; O 170: 1.12 -0.56 3.25; In 18: 3.20 -1.46 0.05; Zn 67: 2.84 2.36 -0.05; O 157: 1.28 2.16 2.77; Ga 54: -0.11 3.82 -0.58; O 160: 1.85 1.25 -3.20; Ga 52: -1.61 2.06 -2.93; O 84: -1.07 -2.45 -2.90", "about_this_form": ["This form came from a search for H on metal, which usually isn't the lowest at this charge: in r²SCAN a hydroxyl beside a metal–metal bond is often lower.", "The film doesn't go back once this defect is undone, so its changes include a lasting rearrangement."], "nuclei": [{"nucleus": "²H of atom 174", "is": "an H on metal", "neighbours_(and_how_many_O_each_metal_has)": "In at 1.80 Å (5 O), Zn at 1.85 Å (4 O); nearest O at 2.54 and 2.57 Å", "C_Q_MHz": {"r²SCAN": 0.04, "LAK": 0.042, "HSE06": 0.042}, "η": {"r²SCAN": 0.7, "LAK": 0.7, "HSE06": 0.71}}, {"nucleus": "¹⁷O of atom 79", "is": "the most changed O within 4 Å", "neighbours_(and_how_many_O_each_metal_has)": "Ga at 1.81 Å (4 O), Ga at 1.86 Å (4 O)", "from_the_defect_Å": 3.0, "in_the_perfect_film": "Ga at 1.84 Å (4 O), Ga at 1.91 Å (5 O), Ga at 2.32 Å (5 O)", "moved_from_there_Å": 0.66, "in_the_perfect_film_in_r²SCAN": {"C_Q_MHz": 4.95, "η": 0.36}, "C_Q_MHz": {"r²SCAN": -4.24, "LAK": -4.04, "HSE06": -4.41}, "η": {"r²SCAN": 0.82, "LAK": 0.83, "HSE06": 0.83}}, {"nucleus": "¹¹⁵In of atom 0", "is": "the nearest metal to an H on metal", "neighbours": "O at 2.08, 2.11, 2.16, 2.40 and 2.60 Å; H at 1.80 Å; nearest metal Zn at 3.05 Å", "from_the_defect_Å": 1.8, "in_the_perfect_film": "O at 2.03, 2.07, 2.10, 2.18 and 2.38 Å; nearest metal Zn at 2.97 Å", "moved_from_there_Å": 0.22, "in_the_perfect_film_in_r²SCAN": {"C_Q_MHz": -302, "η": 0.85}, "C_Q_MHz": {"r²SCAN": -304, "LAK": -303, "HSE06": -319}, "η": {"r²SCAN": 0.77, "LAK": 0.75, "HSE06": 0.76}}], "other_atoms_within_4_Å": {"columns": "the atom (and its neighbours), its distance from the defect in Å, C_Q in MHz in the perfect film in r²SCAN, the same here in r²SCAN, LAK and HSE06, and η here in r²SCAN", "rows": ["Zn 68 (4 O and 1 H, was 5 O) 1.85 14.3 -18.6 -18.8 -19.3 0.26", "Ga 28 (4 O) 2.34 -21.1 19.2 19.5 19.9 0.51", "O 128 (InGaZn2) 2.53 -2.65 -2.97 -2.78 -3.15 0.87", "In 19 (5 O) 2.57 326 170 166 180 0.48", "O 105 (In2GaZn) 2.57 1.89 -1.91 -1.78 -2.04 0.86", "O 163 (In2Ga2, was In2GaZn) 2.57 2.96 -2.38 -2.29 -2.47 0.87", "O 173 (InGa2) 2.58 4.69 5.46 5.09 5.66 0.22", "O 162 (In2Ga) 2.75 4.50 3.90 3.67 4.09 0.40", "O 111 (Ga2Zn) 2.88 5.43 5.54 5.26 5.64 0.76", "O 90 (In2GaZn) 3.07 3.08 2.96 2.76 3.13 0.78", "O 170 (In3Zn) 3.48 -1.27 1.14 1.11 1.21 0.72", "In 18 (6 O) 3.52 212 248 246 259 0.63", "Zn 67 (4 O) 3.70 15.4 -13.8 -13.9 -14.5 0.88", "O 157 (In4) 3.74 -3.40 -3.51 -3.41 -3.60 0.94", "Ga 54 (4 O) 3.87 -11.6 16.3 16.3 17.0 0.37", "O 160 (Ga2Zn2) 3.90 3.45 3.39 3.34 3.45 0.65", "Ga 52 (4 O, was 5 O) 3.93 21.2 20.1 20.2 20.8 0.38", "O 84 (InGa2) 3.95 4.18 3.37 3.19 3.48 0.72"]}, "run_times": ["r²SCAN ground state, with core levels and field gradients, in VASP, 2 runs (174 to 175 atoms): 665 to 1,008 s each on 16 vCPUs (AMD EPYC, Intel Xeon).", "LAK ground state, with core levels and field gradients, in VASP (175 atoms): 549 s on 16 vCPUs (AMD EPYC).", "HSE06 ground state, with core levels and field gradients, in VASP (175 atoms): 6,118 s on 16 vCPUs (AMD EPYC)."]}